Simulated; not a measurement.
{"reaction": "Mg(NHMe)2 → Mg(NHMe) + NHMe", "what": "Loss of NHMe from bis(methylamido)magnesium as a radical, in the gas", "ligands": {"NHMe": "methylamido"}, "about": "Each species is calculated as one uncharged molecule in vacuum, in its lowest form found, whatever its form in a real solid, liquid or vapour. Molecules are chosen to fill series, and some have never been made.", "series": ["Loss of NHMe from M(NHMe)2 as a radical, in the gas", "Loss of X from MgX2 as a radical, in the gas", "Loss of NHMe from Mg(NHMe)Z as a radical, in the gas"], "method": {"program": "The DFT code, in Gaussian basis sets, with all electrons and scalar relativity (X2C).", "structures": "Shapes, conformers and spins were searched with the learned potential OrbMol-v2. The lowest few of each spin were then relaxed in PBE0-D3(BJ), which also gave the harmonic vibrations. That used x2c-TZVPPall on C and H, and the energies' basis on other atoms.", "energies": "Single points on those structures, each with a search for lower electronic states, in x2c-TZVPPall (quadruple zeta from K on) with added diffuse functions, and with no counterpoise correction. Open shells are unrestricted, and so is a singlet where that lowers it. Each species has the spin that is lowest in ωB97M-V, which is the main method. ωB97M(2) is a double hybrid.", "CCSD(T)": "On restricted Hartree–Fock orbitals, in x2c-TZVPPall, plus MP2's change on going to x2c-QZVPPall with added diffuse functions. Hf to Hg instead have cc-pwCVTZ-PP and cc-pwCVQZ-PP, with core potentials. The valence is correlated, with any shells just under it, and the rest is frozen. It isn't extrapolated to a complete basis.", "thermal_terms": "An ideal gas at 1 bar, of rigid rotors with PBE0-D3(BJ)'s unscaled harmonic vibrations. The entropy of modes under about 100 cm⁻¹ is damped by Grimme's formula. Only one conformer counts, so entropies and free energies of floppy molecules are rough. All the methods share these terms, and the spin–orbit shift.", "charges_and_bond_orders": "Intrinsic charges and spin populations come from the DFT code's own form of intrinsic atomic orbitals, and bond orders are Wiberg–Mayer indices in similar orbitals.", "spin_orbit_coupling": "Only degenerate radicals' first-order lowering is counted, from their PBE0 orbitals, or for a free atom from the DFT code's built-in PBE atom."}, "check_against_measurements": "This reaction counts as unchecked, as the check had too few cases like it. On 36 measured main-group bond enthalpies (nearly all to H, halogens or alkyls, and none of them to Ga or In), ωB97M-V is off by a mean of 10 kJ/mol (3.1%), and passes the marks that were set beforehand.", "check_of_the_search": "Of 139 random reactions that were searched again, with 2.5 times the effort and other random starts, 0 of 263 species and 2 of 32 saddles came out over 4 kJ/mol lower. The largest fall in a barrier was 41 kJ/mol (13%). The reaction enthalpies moved by a mean of 0.1 kJ/mol (0.04%). That leaves out 1 whose repeat hadn't ended.", "products_less_reactants": {"enthalpy_at_298_K_kJ_per_mol": {"ωB97M-V": 314.1, "PBE0-D3(BJ)": 286.0, "r²SCAN-D4": 279.3, "ωB97M(2)": 301.4, "CCSD(T)": 312.7}, "agreement": "The 5 values agree on its sign. They span 35 kJ/mol, or 11% of ωB97M-V's.", "its_parts_kJ_per_mol": {"ωB97M-V electronic energy": 325.5, "spin–orbit shift": 0.0, "PBE0-D3(BJ) zero-point energy": -12.3, "heating to 298 K": 1.0}, "PBE0-D3(BJ)_entropy_at_298_K_J_per_mol_K": 162, "ωB97M-V_Gibbs_energy_at_1_bar_kJ_per_mol": {"298 K": 266, "500 K": 231, "700 K": 196}, "D3(BJ)_dispersion's_part_of_PBE0's_value_kJ_per_mol": 3.2}, "the_broken_bond_in_PBE0-D3(BJ)": {"ligand": "NHMe", "distances_Å": {"Mg–N": 1.89}, "bond_order": 0.42, "relaxed_force_constant_N_per_m": 271, "ligand's_intrinsic_charge_e": -0.81, "ligand's_Bader_charge_e": -0.84, "electronic_energy_to_part_the_unrelaxed_fragments_kJ_per_mol": 299, "their_relaxation_afterwards_kJ_per_mol": {"the rest": 0, "the ligand": -3}}, "ceilings_on_the_rate": {"method": "A rough ceiling, as no path was searched: the equilibrium constant, times the rate at which the two products would rejoin if every collision of hard spheres 5 Å across did so, and at most kT/h. A barrier to rejoining, a change of spin or the need to line up makes the real rate lower, perhaps by powers of ten. It's the forward rate alone, in the high-pressure limit, so a small molecule at a reactor's pressure can be far slower, and a surface far faster. The rates aren't checked against measurements, and an error of 10 kJ/mol changes one 8-fold at 300 °C. The methods share their entropies, whose error can be tenfold too, and isn't in the spread.", "200 °C": {"log10_of_the_rate_per_s": {"ωB97M-V": -16.1, "PBE0-D3(BJ)": -13.0, "r²SCAN-D4": -12.2, "ωB97M(2)": -14.7, "CCSD(T)": -15.9}, "spread_across_methods_in_powers_of_ten": 3.9, "in_ωB97M-V": {"set_by": "the products' parting", "ΔH_kJ_per_mol": 313, "log10_of_the_prefactor_of_exp(−ΔH/RT)_per_s": 18.4}}, "300 °C": {"log10_of_the_rate_per_s": {"ωB97M-V": -10.0, "PBE0-D3(BJ)": -7.4, "r²SCAN-D4": -6.8, "ωB97M(2)": -8.8, "CCSD(T)": -9.9}, "spread_across_methods_in_powers_of_ten": 3.2, "in_ωB97M-V": {"set_by": "the products' parting", "ΔH_kJ_per_mol": 311, "log10_of_the_prefactor_of_exp(−ΔH/RT)_per_s": 18.4}}, "400 °C": {"log10_of_the_rate_per_s": {"ωB97M-V": -5.7, "PBE0-D3(BJ)": -3.5, "r²SCAN-D4": -3.0, "ωB97M(2)": -4.7, "CCSD(T)": -5.6}, "spread_across_methods_in_powers_of_ten": 2.7, "in_ωB97M-V": {"set_by": "the products' parting", "ΔH_kJ_per_mol": 310, "log10_of_the_prefactor_of_exp(−ΔH/RT)_per_s": 18.3}}}, "species": [{"species": "Mg(NHMe)2", "name": "bis(methylamido)magnesium", "formula": "C2H8MgN2", "spin": "singlet", "starts_relaxed": {"by the learned potential": 32, "by DFT, until clearly higher": 1}, "in_PBE0-D3(BJ)": {"bonds_to_the_centre": [{"ligand": "NHMe", "count": 2, "distances_Å": {"Mg–N": 1.89}, "bond_order": 0.42, "relaxed_force_constant_N_per_m": 271, "ligand's_intrinsic_charge_e": -0.81}], "angles_degrees": {"N–Mg–N": [179]}, "centre's_charge_e": {"intrinsic": 1.62, "Bader": 1.69}, "dipole_moment_D": 0.47, "highest_filled_level_eV": -5.69, "orbital_gap_eV": 4.79, "zero_point_energy_kJ_per_mol": 278.5, "entropy_at_298_K_J_per_mol_K": 373, "strongest_harmonic_infrared_bands_[cm⁻¹,km/mol]": [[739, 108], [1137, 216], [2969, 291], [3001, 105], [3057, 89]], "atoms_Å": "Mg 0.000 0.000 0.000; C -1.489 -2.466 0.914; N -1.412 -1.250 0.134; H -2.305 -2.459 1.651; H -0.566 -2.617 1.485; H -1.619 -3.369 0.301; H -2.271 -1.122 -0.381; C 1.708 2.386 0.728; N 1.417 1.247 -0.116; H 1.700 3.341 0.186; H 2.681 2.313 1.235; H 0.959 2.479 1.521; H 2.114 1.175 -0.842"}}, {"species": "Mg(NHMe)", "name": "(methylamido)magnesium", "formula": "CH4MgN", "spin": "doublet", "⟨S²⟩_in_ωB97M-V": 0.751, "starts_relaxed": {"by the learned potential": 24, "by DFT, until clearly higher": 3}, "in_PBE0-D3(BJ)": {"bonds_to_the_centre": [{"ligand": "NHMe", "count": 1, "distances_Å": {"Mg–N": 1.904}, "bond_order": 0.4, "relaxed_force_constant_N_per_m": 248, "ligand's_intrinsic_charge_e": -0.87}], "centre's_charge_e": {"intrinsic": 0.87, "Bader": 0.84}, "centre's_intrinsic_spin_population": 0.87, "dipole_moment_D": 1.14, "highest_filled_level_eV": -5.15, "orbital_gap_eV": 2.9, "zero_point_energy_kJ_per_mol": 137.6, "entropy_at_298_K_J_per_mol_K": 290, "strongest_harmonic_infrared_bands_[cm⁻¹,km/mol]": [[399, 62], [602, 50], [1127, 83], [2968, 149], [2999, 50]], "atoms_Å": "Mg 0.000 0.000 0.000; C -0.380 1.126 -2.796; N -0.876 0.414 -1.639; H -0.374 0.518 -3.712; H 0.656 1.443 -2.635; H -0.947 2.040 -3.021; H -1.832 0.124 -1.796"}}, {"species": "NHMe", "name": "methylaminyl radical", "formula": "CH4N", "smiles": "C[NH]", "spin": "doublet", "⟨S²⟩_in_ωB97M-V": 0.754}], "run_times": ["search over shapes, conformers and spins, with the learned potential OrbMol-v2, 3 runs (6 to 13 atoms): 15 to 56 s each on 4 vCPUs (AMD EPYC, Intel Xeon).", "PBE0-D3(BJ) relaxations and vibrations, in the DFT code, 3 runs (6 to 13 atoms): 23 to 88 s each on 4 vCPUs (AMD EPYC).", "single points in four functionals, with PBE0's charges and bond orders, in the DFT code, 3 runs (6 to 13 atoms): 20 to 64 s each on 4 vCPUs (AMD EPYC).", "CCSD(T) in a triple-zeta basis, and MP2 in a quadruple-zeta one, in the DFT code (13 atoms): 40 s on 16 vCPUs (AMD EPYC).", "CCSD(T) in a triple-zeta basis, and MP2 in a quadruple-zeta one, in the DFT code (7 atoms): 37 s on 8 vCPUs (AMD EPYC).", "CCSD(T) in a triple-zeta basis, and MP2 in a quadruple-zeta one, in the DFT code (6 atoms): 11 s on 4 vCPUs (AMD EPYC).", "PBE0-D3(BJ) single points of the two unrelaxed fragments, in the DFT code (7 atoms): 7 s on 4 vCPUs (AMD EPYC)."]}